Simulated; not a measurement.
{"formula": "Y4MgAl2", "space_group": "R-3m", "property": "relaxed structure and formation energy", "method": {"name": "r²SCAN", "program": "dft", "known_error": "On alloys and other crystals with few anions or none in our tests, it missed measured formation enthalpies by 0.05 eV per atom and volumes by 1.5% on average. Its competing phases and elements may have used any of our builds. Put on one zero, their energies agreed within 0.13 meV per atom in nine of ten, but about one magnetic run in fifty ended in another state."}, "notes": ["A learned potential took the relaxation's first steps, and DFT finished it. No distortion of lower symmetry was looked for, except any that an order of spins or orbitals brings, so the crystal may be unstable against one.", "The hull is built from a list of measured and predicted phases of these elements, in the same method. Most of those were relaxed by a learned potential and then loosely by DFT, which in a few left the potential's cell as it was.", "In our tests the cohesive energies of 22 transition metals missed by 0.4 eV per atom on average, and a compound carries its elements' errors in proportion.", "The states at the Fermi level are averaged over about 0.1 eV.", "A label such as Y1 counts that element's sites, in the structure's order.", "The formation energy is relative to hcp Y (ferromagnetic in r²SCAN, unlike the real metal; the moments lower that metal by about 40 meV per Y atom), hcp Mg and fcc Al.", "Our list of phases has no other structure of this formula, so none was compared."], "caution": "Some of these results are doubtful; see the notes after them.", "values": {"formation_energy_eV_per_atom": -0.245, "energy_above_hull_meV_per_atom": 81, "cohesive_energy_eV_per_atom": 3.87, "band_gap_eV": 0.0, "states_at_fermi_level_per_eV_per_atom": 0.55, "unenhanced_sommerfeld_coefficient_mJ_per_K2_per_mol_of_atoms": 1.3, "density_g_per_cm3": 3.81, "volume_Å3_per_atom": 26.99, "magnetic_order": "antiferromagnetic", "kind_of_order_is_decided_in_this_method": false, "net_moment_μB_per_formula_unit": 0.0, "dimensions_of_bonding": 3, "is_polar": false, "nearest_neighbours_Å": {"Y–Al": 3.04, "Y–Mg": 3.23}, "neighbours": {"Y1": "4 Al (1 at 3.07 and 3 at 3.25 Å), 1 Mg at 3.26 Å and 6 Y (3 at 3.44 and 3 at 3.57 Å)", "Y2": "4 Al (3 at 3.04 and 1 at 3.20 Å), 3 Mg at 3.23 Å and 3 Y at 3.57 Å", "Mg": "8 Y (6 at 3.23 and 2 at 3.26 Å)", "Al": "8 Y at 3.04 to 3.25 Å"}, "shortest_distances_of_other_pairs_Å": {"Mg–Al": 3.54}, "lowest_mixture_of_other_formulas": [{"formula": "Y2MgAl", "space_group": "Fm-3m", "share_of_atoms": 0.571, "formation_energy_eV_per_atom": -0.319, "structure_is_from": "the Materials Project"}, {"formula": "Y2Al", "space_group": "Pnma", "share_of_atoms": 0.429, "formation_energy_eV_per_atom": -0.336, "structure_is_from": "the Materials Project"}], "energy_above_that_mixture_meV_per_atom": 81}, "structure": {"cell": {"a": 5.142, "c": 24.755}, "sites": [["Y", "6c", 0, 0, 0.1315], ["Y", "6c", 0, 0, 0.3847], ["Mg", "3a", 0, 0, 0], ["Al", "6c", 0, 0, 0.2556]], "relaxed_in": "r²SCAN", "before_relaxation": {"source": "a calculated one from the Alexandria database", "space_group": "R-3m", "cell": {"a": 5.144, "c": 24.733}, "sites": [["Y", "6c", 0, 0, 0.1312], ["Y", "6c", 0, 0, 0.3847], ["Mg", "3a", 0, 0, 0], ["Al", "6c", 0, 0, 0.2557]]}}, "notes_on_the_results": {"notes": ["The magnetic order is undecided, since the lowest states are too close to rank with confidence. Only some starts reach its moments, and DFT often gives such a metal moments that the real one lacks, so this one's may not be real."]}, "run_times": {"relaxation_and_ground_state": ["The learned potential PET-MAD, first guess at the structure, which DFT may not use (7 atoms): 12 s on 4 vCPUs (AMD EPYC).", "r²SCAN single point, 8 runs (7 atoms): from 6 s (256 k-points, light settings) to 51 s (512 k-points, spin-polarised) on 4 vCPUs (Intel Xeon), summing to 2.9 min.", "r²SCAN single point, 7 runs (14 atoms, spin-polarised): from 12 s to 1.7 min (both of those: 128 k-points, light settings) on 16 vCPUs, summing to 5.1 min.", "r²SCAN relaxation (7 atoms, 196 k-points, spin-polarised, 5 steps): 14 s on 16 vCPUs (Intel Xeon).", "r²SCAN single point with band energies (14 atoms, 256 k-points, bands at 88 k-points, spin-polarised): 31 s on 16 vCPUs (Intel Xeon).", "Together these used 1.8 vCPU-hours."]}}